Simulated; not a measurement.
{"formula": "CoV3O8", "space_group": "P1", "property": "phonon spectrum", "method": {"name": "harmonic phonons by finite displacements in r²SCAN+U", "program": "Our DFT code for the forces and phonopy 4.13 for the interpolation, with our own scripts for the force constants and sums", "known_error": "In our tests of r²SCAN, 11 of 136 crystals with a measured structure had an imaginary mode, and in 7 crystals whose lowest mode was at 20i to 73i cm⁻¹, VASP's lay within 9 cm⁻¹ of it."}, "notes": ["The force constants are from frozen waves at 8 distinct wavevectors, on a superlattice that is at least 11 Å across. 3 further waves were calculated apart, and the interpolation doesn't use them.", "The LO–TO splitting is from Born charges and ε∞ found by perturbation theory in our DFT code with PBEsol+U, on the crystal as relaxed in PBEsol+U, with a U of 3.32 eV on Co and 2.4 eV on V, so the longitudinal modes and the highest frequency are less sure than the rest.", "The optical frequencies at Γ are without the shift of the longitudinal modes.", "Wavevectors q are in the reciprocal axes of the conventional cell.", "The remaining notes are on the crystal's structure and ground state.", "In our tests on oxides, the gap in r²SCAN with a U missed measured ones by 0.5 eV on average, and was about as often too wide as too narrow.", "r²SCAN+U can choose the wrong magnetic order, or give one to a crystal that really has none."], "caution": "Some of these results are doubtful; see the notes after them.", "values": {"has_imaginary_modes": null, "highest_frequency_cm-1": 1012, "optical_frequencies_at_gamma_cm-1": [23, 41, 44, 63, 110, 152, 163, 183, 209, 226, 227, 258, 260, 273, 293, 307, 312, 325, 332, 381, 394, 425, 461, 518, 532, 696, 729, 781, 899, 909, 917, 962, 989], "highest_longitudinal_frequency_at_gamma_cm-1": 993, "frequencies_at_zone_boundary_cm-1": {"q = (1/2, 0, 1/2)": [7, 10, 16, 18, 48, 67, 122, 156, 162, 168, 188, 203, 226, 245, 251, 259, 260, 279, 293, 300, 318, 326, 390, 395, 424, 502, 505, 517, 718, 734, 832, 905, 914, 956, 968, 1001], "q = (0, 1/2, 1/2)": [13, 14, 22, 29, 66, 71, 123, 157, 171, 177, 204, 210, 223, 231, 240, 256, 262, 280, 296, 299, 319, 324, 387, 402, 423, 490, 493, 531, 708, 735, 838, 904, 906, 957, 973, 1004], "q = (1/2, 1/2, 0)": [17, 22, 25, 27, 123, 125, 132, 158, 167, 175, 202, 204, 213, 215, 236, 248, 265, 273, 284, 286, 339, 344, 379, 396, 426, 484, 500, 515, 573, 801, 816, 909, 912, 964, 968, 1012], "q = (0, 0, 1/2)": [22, 24, 34, 36, 74, 80, 90, 105, 116, 129, 182, 191, 237, 246, 258, 269, 283, 295, 302, 313, 320, 334, 388, 394, 429, 459, 518, 532, 696, 730, 896, 905, 913, 919, 985, 992], "q = (1/2, 0, 0)": [23, 25, 66, 73, 86, 97, 101, 115, 134, 153, 174, 208, 232, 244, 255, 262, 271, 286, 295, 304, 317, 333, 386, 393, 417, 501, 504, 517, 718, 735, 830, 904, 915, 961, 968, 1002], "q = (0, 1/2, 0)": [28, 33, 75, 81, 88, 103, 110, 126, 132, 154, 184, 206, 226, 240, 251, 254, 267, 292, 300, 308, 319, 332, 377, 403, 415, 487, 493, 530, 708, 736, 836, 904, 907, 961, 973, 1006], "q = (1/2, 1/2, 1/2)": [66, 69, 88, 99, 102, 108, 113, 130, 144, 161, 172, 211, 216, 229, 237, 260, 266, 280, 293, 295, 331, 337, 370, 402, 417, 486, 502, 520, 574, 800, 814, 907, 911, 964, 968, 1011]}, "dispersion_cm-1": {"(ζ, 0, 0)": {"ζ = 0": [0, 0, 0, 23, 41, 44, 64, 110, 152, 164, 184, 209, 226, 227, 258, 260, 275, 293, 307, 312, 328, 335, 381, 394, 428, 461, 518, 534, 716, 781, 809, 899, 917, 961, 976, 990], "ζ = 1/4*": [18, 21, 29, 41, 67, 69, 104, 128, 133, 153, 177, 197, 227, 240, 261, 267, 273, 290, 301, 309, 319, 333, 382, 393, 423, 470, 518, 530, 717, 753, 824, 900, 916, 963, 971, 996], "ζ = 1/2": [23, 25, 66, 73, 86, 97, 101, 115, 134, 153, 174, 208, 232, 244, 255, 262, 271, 286, 295, 304, 317, 333, 386, 393, 417, 501, 504, 517, 718, 735, 830, 904, 915, 961, 968, 1002]}, "(0, ζ, 0)": {"ζ = 0": [0, 0, 0, 23, 42, 45, 63, 110, 153, 164, 184, 209, 226, 227, 259, 261, 273, 295, 307, 318, 325, 334, 381, 395, 425, 462, 520, 532, 706, 781, 817, 899, 909, 962, 984, 990], "ζ = 1/4*": [17, 23, 41, 58, 72, 76, 105, 126, 143, 150, 176, 193, 229, 244, 255, 262, 275, 289, 306, 313, 318, 334, 378, 398, 420, 466, 517, 531, 707, 755, 830, 900, 908, 962, 977, 999], "ζ = 1/2": [28, 33, 75, 81, 88, 103, 110, 126, 132, 154, 184, 206, 226, 240, 251, 254, 267, 292, 300, 308, 319, 332, 377, 403, 415, 487, 493, 530, 708, 736, 836, 904, 907, 961, 973, 1006]}, "(0, 0, ζ)": {"ζ = 0": [0, 0, 0, 23, 41, 44, 63, 110, 152, 164, 185, 209, 226, 227, 258, 266, 279, 293, 307, 312, 325, 333, 381, 400, 426, 464, 519, 533, 697, 729, 895, 906, 911, 918, 984, 991], "ζ = 1/4*": [18, 21, 27, 29, 51, 57, 76, 111, 139, 145, 180, 205, 231, 237, 261, 264, 281, 295, 305, 312, 322, 334, 384, 398, 427, 462, 519, 532, 696, 730, 896, 906, 912, 918, 985, 991], "ζ = 1/2": [22, 24, 34, 36, 74, 80, 90, 105, 116, 129, 182, 191, 237, 246, 258, 269, 283, 295, 302, 313, 320, 334, 388, 394, 429, 459, 518, 532, 696, 730, 896, 905, 913, 919, 985, 992]}}, "density_of_states": {"bin_width_cm-1": 100, "percent_of_modes": [15, 15, 22, 13, 7, 5, 2, 3, 4, 11, 2], "percent_imaginary": 1.7}, "mean_frequency_cm-1": null, "zero_point_energy_meV_per_atom": null, "vibrational_entropy_J_per_K_mol_atoms": null, "isochoric_heat_capacity_J_per_K_mol_atoms": null}, "structure": {"cell": {"a": 5.721, "b": 5.799, "c": 7.907, "alpha": 89.77, "beta": 89.67, "gamma": 89.74}, "sites": [["Co", "1a", 0, 0, 0], ["V", "1a", 0.0654, 0.5022, 0.7488], ["V", "1a", 0.4976, -0.0134, 0.2528], ["V", "1a", 0.5682, 0.4857, 0.5003], ["O", "1a", 0.0223, 0.2957, 0.8906], ["O", "1a", 0.0504, 0.7608, 0.8366], ["O", "1a", 0.2278, 0.9835, 0.1771], ["O", "1a", 0.3449, 0.4632, 0.6534], ["O", "1a", 0.5346, 0.7514, 0.3948], ["O", "1a", 0.5432, 0.2445, 0.3671], ["O", "1a", 0.693, 0.9699, 0.0982], ["O", "1a", 0.8511, 0.4822, 0.5884]], "relaxed_in": "r²SCAN+U (U = 2.3 eV on Co and 1 eV on V)", "starting_structure": "a calculated one from the Alexandria database"}, "ground_state": {"method": "r²SCAN+U", "program": "our DFT code", "energy_above_hull_meV_per_atom": 78, "magnetic_order": "antiferromagnetic"}, "notes_on_the_results": {"notes": ["It isn't settled whether any mode is imaginary. Although no mode is imaginary at the wavevectors that were calculated, the interpolation makes 1.7% of the modes between them imaginary, down to 63i cm⁻¹. Calculated directly at q = (1/3, 1/3, −1/3), where it gave 59i, the lowest mode is 19 cm⁻¹. At its other dips, calculated directly, the lowest mode is 22 cm⁻¹ at q = (1/4, 1/4, 0), 19 cm⁻¹ at q = (1/2, 1/4, 1/4) and 20 cm⁻¹ at q = (1/4, −1/4, 0). The interpolation dips at q = (1/5, 1/5, 2/5), q = (1/3, −1/3, 1/3), q = (1/8, 1/8, −1/4), q = (1/2, −1/8, 3/8), q = (0, 2/5, 2/5), q = (0, 1/6, 1/6), q = (−1/5, 1/5, 2/5) and q = (1/8, −1/8, 1/4) too, where there is no direct result.", "The zone's boundary is listed only where a wave doubles the cell. The softest mode there has 51% of its kinetic energy on O, 30% on V and 19% on Co. O moves furthest.", "The sums over the modes don't count as values, since they need every mode to be real, which is in doubt. With every imaginary mode, which is 1.7% of all, taken as a real one of the same size, the sums over the zone give a mean frequency of 383 cm⁻¹, a zero-point energy of 71.2 meV per atom, and at 298 K an entropy of 23.4 and a heat capacity of 18.4 J/(K·mol of atoms). The lowest gap in the spectrum runs from 347 to 370 cm⁻¹.", "The forces are those of its calculated antiferromagnetic order at 0 K.", "The dispersion's lines are in the reciprocal axes of the conventional cell, and run from Γ up to the wave that doubles the primitive cell. A point with * is interpolated, which is least sure for the lowest branches, and can make a real mode imaginary. At ζ = 0 the longitudinal modes have their shift for that direction. Here the interpolation may well make the lowest modes too soft.", "The remaining notes are on the crystal's structure and ground state.", "The crystal lies 78 meV per atom above another structure of this formula, one from the Materials Project in space group Iba2."]}, "run_times": {"this_property": ["Our DFT code, r²SCAN+U single point, 473 runs (spin-polarised): from 39 s (24 atoms, 128 k-points) to 9.8 min (72 atoms, 36 k-points) on 16 vCPUs, summing to 21 h.", "Our DFT code, r²SCAN+U single point, 34 runs (96 atoms, 32 k-points, spin-polarised): 2.8 to 8.9 min each on 32 vCPUs, summing to 3.2 h.", "Our DFT code, PBEsol+U single point, 4 runs (24 atoms, spin-polarised): from 20 s to 38 s (both of those: 12 k-points, light settings) on 4 vCPUs (Intel Xeon), summing to 2.0 min.", "Our DFT code, PBEsol+U single point (24 atoms, 96 k-points, spin-polarised): 52 s on 16 vCPUs (AMD EPYC).", "Our DFT code, PBEsol+U search for the lowest filling of the orbitals, 2 runs (24 atoms, spin-polarised, light settings): 31 s (4 k-points) and 2.5 min (6 k-points) on 4 vCPUs (Intel Xeon).", "Our DFT code, PBEsol+U relaxation, 3 runs (24 atoms, spin-polarised): from 31 s (36 k-points, 2 steps) to 75 s (36 k-points, 13 steps) on 16 vCPUs, summing to 2.6 min.", "Our DFT code, PBEsol+U single point with band energies, 3 runs (24 atoms, 90 k-points, spin-polarised): from 54 s (bands at 45 k-points) to 1.7 min (bands at 148 k-points) on 16 vCPUs (AMD EPYC), summing to 3.8 min.", "Our DFT code, PBEsol+U DFPT permittivity and Born charges with their ground state (24 atoms, 48 k-points, further k-points of its own for the field's response, spin-polarised): 3.0 min on 16 vCPUs (AMD EPYC).", "phonopy, phonon spectrum and thermal properties from given force constants (12 atoms): 11 s on 4 vCPUs (Intel Xeon).", "phonopy, phonon density of states from given force constants (12 atoms): 4 s on 4 vCPUs (Intel Xeon).", "phonopy, phonon dispersion from given force constants (12 atoms): 1 s on 4 vCPUs (Intel Xeon).", "Together these used 437 vCPU-hours."]}}